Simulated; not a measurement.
{"material": "amorphous Si₆₅La₃₅ oxynitride with 55% N", "nominal_atomic_percent": {"La": 14.4, "N": 32.38, "O": 26.49, "Si": 26.73}, "how_its_cells_were_made": "The learned potential PET-MAD-S 1.6 cooled 6 melts of about 100 atoms (starting temperature 3700 to 4100 K) at 81 to 91 K/ps, with its pressure corrected to DFT's, to 45% of their starting temperature, and then to 300 K in a few ps. VASP, in r²SCAN+rVV10 without spin, then relaxed each glass's atoms and volume at 0 K. Springs kept the hot anions from pairing. So fast a quench leaves more disorder than a real glass has, and the composition may really crystallise or unmix.", "cell": "Number 1 of 6. One cell's values scatter about the glass's.", "atoms_in_the_cell": {"La": 15, "N": 33, "O": 27, "Si": 27}, "structure": {"method": "A learned potential's quench, last relaxed in r²SCAN+rVV10 by our DFT code.", "cubic_cell_side_angstrom": 11.149, "positions_angstrom": {"La": [[9.19, 9.34, 0.95], [6.53, 0.05, 2.83], [8.55, 2.57, 10.2], [9.47, 4.84, 7.19], [5.48, 5.25, 10.23], [1.88, 6.45, 5.34], [1.97, 0.05, 1.9], [11.05, 4.82, 2.31], [6.85, 8.49, 5.37], [4.81, 7.58, 2.21], [3.1, 3.18, 3.88], [1.15, 10.68, 6.27], [3.92, 1.68, 9.64], [3.76, 8.03, 8.2], [7.35, 10.68, 8.7]], "N": [[6.27, 6.61, 4.07], [11.15, 6.94, 3.6], [9.62, 6.14, 0.4], [10.77, 2.2, 9.85], [3.71, 0.97, 6.78], [7.78, 3.98, 8.48], [10.1, 2.71, 6.11], [11.02, 2.41, 3.35], [0.14, 9.66, 2.8], [1.45, 6.83, 7.61], [2.15, 3.33, 10.54], [6.63, 4.25, 4.9], [10.02, 6.89, 8.6], [10.3, 0.03, 5.14], [4.8, 5.99, 6.56], [9.06, 0.09, 2.63], [1.06, 10.83, 10.57], [10.86, 8.1, 6.01], [4.99, 3.64, 8.45], [8.22, 5.02, 2.63], [6.35, 2.11, 6.67], [6.2, 9.33, 0.83], [3.33, 5.61, 8.79], [5.49, 0.79, 0.67], [8.9, 8.83, 4.04], [1.83, 1.89, 8.27], [6.35, 2.6, 2.5], [4.53, 3.52, 0.52], [0.94, 6.11, 10.35], [5.05, 9.3, 3.97], [8.82, 6.25, 5.17], [3.42, 6.0, 0.47], [6.85, 6.82, 0.72]], "O": [[1.39, 7.57, 1.42], [3.13, 3.8, 6.51], [7.47, 4.26, 0.46], [10.84, 8.43, 10.64], [3.95, 5.32, 4.1], [2.13, 4.2, 2.0], [0.61, 9.21, 8.34], [6.55, 1.67, 9.22], [3.72, 1.69, 2.33], [7.97, 8.77, 10.08], [2.3, 8.35, 10.24], [11.02, 1.12, 1.13], [5.61, 7.66, 9.65], [2.49, 8.22, 3.57], [3.07, 8.84, 6.01], [0.69, 4.33, 8.42], [5.97, 10.5, 6.62], [0.8, 4.37, 4.73], [8.74, 0.56, 7.26], [3.65, 9.87, 1.07], [4.79, 10.38, 9.74], [1.57, 2.03, 5.51], [2.57, 10.73, 4.27], [9.35, 0.08, 10.54], [8.06, 1.67, 4.73], [5.45, 1.37, 4.63], [8.99, 2.65, 1.63]], "Si": [[9.9, 7.52, 4.71], [3.45, 9.39, 4.49], [7.62, 3.52, 1.98], [9.29, 1.22, 5.88], [6.49, 2.96, 8.11], [1.04, 2.94, 9.33], [10.88, 0.73, 10.65], [6.66, 8.15, 10.82], [5.03, 2.22, 1.44], [7.64, 5.55, 4.17], [0.94, 9.3, 9.97], [10.48, 6.79, 10.23], [11.14, 7.73, 7.62], [0.15, 2.86, 4.96], [8.11, 5.79, 1.0], [2.1, 6.97, 0.09], [9.92, 10.23, 3.78], [0.91, 8.16, 2.86], [2.96, 4.25, 0.56], [2.6, 2.22, 6.86], [5.31, 5.52, 5.0], [6.69, 2.53, 5.07], [1.63, 5.64, 8.81], [4.1, 4.76, 7.54], [9.99, 1.51, 2.36], [4.97, 10.38, 0.23], [5.27, 0.81, 6.27]]}}, "density": {"method": "The volume that VASP's r²SCAN+rVV10 gave after the learned potential's quench.", "known_error": "It was 4% from the measured density (root mean square) in 45 oxide glasses and dense films.", "g_per_cm3": 4.48}, "thermal_conductivity": {"method": "Calculated by the harmonic theory of Allen and Feldman, in r²SCAN+rVV10 without spin, by our plane-wave PAW DFT code. That relaxed the cell's atoms again at its volume, to 0.003 eV/Å, and found its force constants by perturbation theory, at 500 eV and Γ. They were interpolated to 4×4×4 wavevectors, with the long-ranged forces of the Born charges. A mode's diffusivity sums its couplings to the others by the heat flux, and we gave that sum's delta function a Gaussian's standard deviation of 1.4 meV, which is four spacings of the lower half of the modes. The modes have Bose–Einstein statistics, and the structure is frozen at every temperature. Anharmonicity, the long free paths of sound waves, any electrons' heat and a film's interfaces are left out.", "known_error": "It usually reads low, and it failed its check on films. For about 55 bulk oxide glasses at room temperature, it gave a median 0.8 of the measured value, and 0.65 to 1.1 for eight in ten. About a quarter of those were measured as diffusivities, which we multiplied by our own heat capacities. For 19 oxide and nitride films the median was 0.8 too, but that range was 0.5 to 1.6, and it predicted the changes between one laboratory's films no better than assuming none. In–Zn and In–Ga–Zn oxides read 0.45 to 0.75, and no oxide of Hf or Zr could be checked. Other temperatures are nearly unchecked, and the cold values can be much lower still, as Si₃N₄'s was at 100 K.", "at_300_k_w_per_m_k": 0.763, "along_x_y_and_z_at_300_k_w_per_m_k": [0.722, 0.811, 0.755], "by_temperature_w_per_m_k": {"100 K": 0.354, "150 K": 0.506, "200 K": 0.618, "250 K": 0.701, "300 K": 0.763, "400 K": 0.844, "500 K": 0.893, "600 K": 0.924}}, "dielectric_response": {"method": "Perturbation theory in r²SCAN+rVV10 by our DFT code, on a shifted 2×2×2 mesh, with the ions' part from the harmonic modes at Γ. One soft mode can dominate that part in a cell.", "known_error": "These weren't themselves checked against measurements. In 356 oxide cells both constants were a median 2% above those of a method in VASP, whose static constant erred by about 25% against measured oxides. That one was 1.6 to 1.8 times too high for five of nine films with much La or Zr, and only 0.4 to 0.6 of the four highest measured constants, those of Nb₂O₅, SrTa₂O₆, LaLuO₃ and a bismuth borate.", "electronic_dielectric_constant": 4.17, "static_dielectric_constant": 15.1, "mean_born_charges_e": {"La": 4.03, "N": -2.59, "O": -2.27, "Si": 3.19}}, "run_times": ["r²SCAN+rVV10 relaxation, perturbation theory with a field and Allen–Feldman sums in our DFT code (102 atoms): 513 s on 16 vCPUs (AMD EPYC)."]}